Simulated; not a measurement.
{"formula": "Ag5ZnGa2", "space_group": "Pbam", "property": "electric field gradients and quadrupole couplings", "method": {"name": "r²SCAN", "program": "dft", "known_error": "In our tests on 74 crystals, 83 quadrupole couplings of various elements lay typically 10% from the measured ones, and within 25% four times in five, though small ones can be far off."}, "notes": ["The gradients are for atoms at rest. Vzz is the tensor's principal value of largest size. A coupling is the size of eQVzz/h, for the isotope's tabulated quadrupole moment Q (Stone, IAEA, INDC(NDS)-0833, 2021). A site's number counts its element's sites in the structure's order."], "caution": "Some of these results are doubtful; see the notes after them.", "values": {"sites": {"Ag1": {"Vzz_1e21_V_per_m2": -2.2, "asymmetry": 0.91}, "Ag2": {"Vzz_1e21_V_per_m2": -1.96, "asymmetry": 0.04}, "Ag3": {"Vzz_1e21_V_per_m2": -2.29, "asymmetry": 0.87}, "Zn": {"Vzz_1e21_V_per_m2": -1.86, "asymmetry": 0.3, "isotope": "67Zn", "quadrupole_coupling_size_MHz": 5.48, "highest_NQR_line_MHz": 1.62}, "Ga": {"Vzz_1e21_V_per_m2": 0.83, "asymmetry": 0.42, "Vzz_axis": "at 53° to its shortest bond (to Ag)", "isotope": "69Ga", "quadrupole_coupling_size_MHz": 3.43, "highest_NQR_line_MHz": 1.77}}}, "structure": {"cell": {"a": 5.719, "b": 11.349, "c": 4.081}, "sites": [["Ag", "2a", 0, 0, 0], ["Ag", "4g", 0.0176, 0.2554, 0], ["Ag", "4h", 0.233, 0.6181, 0.5], ["Zn", "2c", 0, 0.5, 0], ["Ga", "4h", 0.2367, 0.8718, 0.5]], "relaxed_in": "r²SCAN", "starting_structure": "a calculated one from the Alexandria database"}, "ground_state": {"method": "r²SCAN", "program": "dft", "energy_above_hull_meV_per_atom": 51, "magnetic_order": "none"}, "notes_on_the_results": {"notes": ["At Ga, a coarser mesh of k-points changes the gradient by 23%.", "By Löwdin's projections, Ga's p orbital along the axis of Vzz holds 0.92 electrons, and the two across it 0.92 each on average. These counts move charge from anions to cations, so they compare only between sites with like neighbours, and to about 0.03 electron. In our tests an imbalance of under 0.2 electron followed the gradient poorly.", "At Ag1, Ag2, Ag3 and Zn, a coarser mesh of k-points may change the gradient by up to a quarter, or by 0.04 × 10²¹ V/m² where it is small.", "Where the asymmetry is near 1, Vzz's sign and axis say little."]}, "run_times": {"this_property": ["r²SCAN single point with electric field gradients, 2 runs (16 atoms): 17 s (324 k-points) and 26 s (704 k-points) on 16 vCPUs (Intel Xeon).", "r²SCAN single point (16 atoms, 378 k-points): 25 s on 16 vCPUs (Intel Xeon).", "Together these used 18 vCPU-minutes."]}}